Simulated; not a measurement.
{"formula": "Ba3CaCuSi6O17", "space_group": "Ama2", "property": "relaxed structure and formation energy", "method": {"name": "r²SCAN+U (U = 3 eV on Cu)", "program": "dft", "known_error": "On oxides, oxysalts and halides of mono- and divalent Cu in our tests, each left out of the fit of its elements' energies, it missed measured formation enthalpies by 0.02 eV per atom on average. Its competing phases and elements may have used any of our builds. Put on one zero, their energies agreed within 0.13 meV per atom in nine of ten, but about one magnetic run in fifty ended in another state."}, "notes": ["A learned potential took the relaxation's first steps, and DFT finished it. No distortion of lower symmetry was looked for, except any that an order of spins or orbitals brings, so the crystal may be unstable against one.", "The hull is built from a list of measured and predicted phases of these elements, in the same method. Most of those were relaxed by a learned potential and then loosely by DFT, which in a few left the potential's cell as it was.", "The energies of the metals with a U, and of O₂, F₂ and Cl₂, each have a shift that is fitted to measured formation enthalpies.", "A label such as Ba1 counts that element's sites, in the structure's order.", "Our list of phases has no other structure of this formula, so none was compared.", "The relaxed crystal is itself among the listed phases, one from the Materials Project.", "In our tests on ten oxides and oxychlorides of divalent Cu, the gap in r²SCAN with a U missed measured ones by 0.4 eV on average, and was from 1.0 too narrow to 0.4 too wide.", "r²SCAN+U can choose the wrong magnetic order, or give one to a crystal that really has none."], "caution": "Some of these results are doubtful; see the notes after them.", "values": {"formation_energy_eV_per_atom": -3.118, "energy_above_hull_meV_per_atom": 8, "band_gap_eV": 2.71, "gap_is_direct": false, "least_direct_gap_eV": 3.24, "density_g_per_cm3": 3.86, "volume_Å3_per_atom": 14.68, "magnetic_order": "ferromagnetic", "kind_of_order_is_decided_in_this_method": false, "net_moment_μB_per_formula_unit": 1.0, "dimensions_of_bonding": 3, "is_polar": true, "nearest_neighbours_Å": {"Si–O": 1.57, "Cu–O": 1.93, "Ca–O": 2.39, "Ba–O": 2.62}, "neighbours": {"Ba1": "9 O (8 at 2.65 to 3.00 and 1 at 3.42 Å) [2 more O at 4.10 Å]", "Ba2": "9 O at 2.62 to 3.30 Å [1 more O at 3.74 Å]", "Ca": "8 O at 2.39 to 2.77 Å", "Cu": "4 O (2 at 1.93 and 2 at 1.95 Å) [CuO₄ square]", "Si1, Si2, Si3 and Si4": "4 O at 1.57 to 1.66 Å [SiO₄ tetrahedron, angles 104 to 117°]", "O1 and O9": "2 Si at 1.63 to 1.65 Å (129 to 142° apart) and 1 Ba at 2.89 to 2.94 Å", "O2": "1 Si at 1.57 Å and 3 Ba (2 at 2.62 and 1 at 3.42 Å)", "O3": "1 Si at 1.58 Å and 3 Ba (1 at 2.80 and 2 at 2.82 Å)", "O4": "1 Si at 1.61 Å, 1 Cu at 1.93 Å (Si–O–Cu 122°), 1 Ca at 2.39 Å and 1 Ba at 3.30 Å", "O5": "1 Si at 1.61 Å, 1 Cu at 1.95 Å (Si–O–Cu 127°), 1 Ba at 2.72 Å and 1 Ca at 2.77 Å", "O6": "2 Si at 1.65 and 1.66 Å (137° apart) and 2 Ba at 2.97 and 3.13 Å", "O7 and O8": "1 Si at 1.59 to 1.60 Å, 1 Ca at 2.43 to 2.52 Å and 2 Ba at 2.65 to 2.94 Å", "O10": "2 Si at 1.63 and 1.65 Å (156° apart) and 1 Ba at 3.00 Å"}, "shortest_distances_of_other_pairs_Å": {"Si–Si": 2.96, "Ca–Si": 3.01, "Cu–Si": 3.1, "Ba–Si": 3.49, "Ca–Cu": 3.56}, "lowest_mixture_of_other_formulas": [{"formula": "BaCuSi2O6", "space_group": "I4_1/acd", "share_of_atoms": 0.357, "formation_energy_eV_per_atom": -2.783, "structure_is_from": "the Materials Project"}, {"formula": "BaCa2Si3O9", "space_group": "P-1", "share_of_atoms": 0.268, "formation_energy_eV_per_atom": -3.362, "structure_is_from": "the Materials Project"}, {"formula": "Ba2Si3O8", "space_group": "P2_1/c", "share_of_atoms": 0.232, "formation_energy_eV_per_atom": -3.292, "structure_is_from": "the Materials Project"}, {"formula": "BaSi2O5", "space_group": "Pnma", "share_of_atoms": 0.143, "formation_energy_eV_per_atom": -3.268, "structure_is_from": "the Materials Project"}], "energy_above_that_mixture_meV_per_atom": 8}, "structure": {"cell": {"a": 16.084, "b": 7.094, "c": 14.415}, "sites": [["Ba", "4b", 0.25, 0.0332, 0], ["Ba", "8c", 0.113, 0.2585, 0.254], ["Ca", "4a", 0, 0, 0.0084], ["Cu", "4a", 0, 0, 0.5316], ["Si", "4b", 0.25, 0.0194, 0.4218], ["Si", "4b", 0.25, 0.0389, 0.6269], ["Si", "8c", 0.0891, 0.2651, 0.8796], ["Si", "8c", 0.0943, 0.2843, 0.6664], ["O", "4b", 0.25, 0.1289, 0.5222], ["O", "4b", 0.25, 0.1725, 0.3427], ["O", "4b", 0.25, 0.3167, 0.1351], ["O", "8c", 0.0057, 0.3049, 0.9384], ["O", "8c", 0.0097, 0.1933, 0.6268], ["O", "8c", 0.0746, 0.3511, 0.7745], ["O", "8c", 0.1084, 0.0442, 0.884], ["O", "8c", 0.1203, 0.4671, 0.6091], ["O", "8c", 0.1671, 0.123, 0.6777], ["O", "8c", 0.1692, 0.3804, 0.9233]], "relaxed_in": "r²SCAN+U (U = 3 eV on Cu)", "before_relaxation": {"source": "a calculated one from the Materials Project", "space_group": "Ama2", "cell": {"a": 16.297, "b": 7.182, "c": 14.602}, "sites": [["Ba", "4b", 0.25, 0.0305, 0], ["Ba", "8c", 0.1136, 0.259, 0.2537], ["Ca", "4a", 0, 0, 0.0085], ["Cu", "4a", 0, 0, 0.5316], ["Si", "4b", 0.25, 0.0202, 0.4215], ["Si", "4b", 0.25, 0.0369, 0.6271], ["Si", "8c", 0.0899, 0.2649, 0.8788], ["Si", "8c", 0.0947, 0.2831, 0.6659], ["O", "4b", 0.25, 0.1251, 0.5226], ["O", "4b", 0.25, 0.1793, 0.3458], ["O", "4b", 0.25, 0.3157, 0.1364], ["O", "8c", 0.0072, 0.3047, 0.9388], ["O", "8c", 0.01, 0.1933, 0.6267], ["O", "8c", 0.075, 0.35, 0.7737], ["O", "8c", 0.1087, 0.0447, 0.8832], ["O", "8c", 0.1209, 0.4656, 0.609], ["O", "8c", 0.1673, 0.1218, 0.6773], ["O", "8c", 0.1698, 0.3812, 0.9214]]}}, "notes_on_the_results": {"notes": ["Through its 9 O, Ba1 shares edges with 4 Ba, 2 Ca and 4 Si, and corners with 4 Si. Through its 9 O, Ba2 shares edges with 4 Ba, 2 Ca and 4 Si, and corners with 2 Cu and 4 Si. Through its 8 O, Ca shares edges with 6 Ba, 2 Cu and 4 Si. Through its 4 O, Cu shares edges with 2 Ca, and corners with 4 Ba and 4 Si. Through their 4 O, Si1 and Si2 each share edges with 2 Ba, and corners with 2 Ba and 3 Si (Si–O–Si 129 to 156°). Through their 4 O, Si3 and Si4 each share edges with 2 Ba and 1 Ca, and corners with 2 Ba, 1 Cu and 2 Si (Si–O–Si 137 to 156°).", "The formation energy is relative to bcc Ba, fcc Ca, Cu's fitted energy, diamond Si and O₂'s fitted energy.", "The magnetic order is undecided, since the lowest states are too close to rank with confidence. The spins lie 7.1 Å or more apart and hardly couple, so they would be paramagnetic at all but the lowest temperatures.", "Occupations of the d shells' natural orbitals, out of 1 for each spin, with U = 3 eV on Cu: Cu, majority 1.00 × 3, 0.99, 0.98 and minority 1.00 × 3, 0.98, 0.32.", "The electrons with a U may settle in several states, and this is the lowest that a search found in this cell.", "The band gap runs from the top of the valence bands at a point near k = (0, 0.45, 0) in the majority spin to the bottom of the conduction bands at the zone-boundary point k = (0, 0, 1) in the other. The least direct gap within one spin lies at a point near k = (0, 0.4, 0). Here k is in the reciprocal axes of the conventional cell."]}, "run_times": {"relaxation_and_ground_state": ["The learned potential PET-MAD, first guess at the structure, which DFT may not use (56 atoms): 18 s on 4 vCPUs (AMD EPYC).", "r²SCAN+U single point, 18 runs (spin-polarised): from 22 s (56 atoms, 12 k-points, light settings) to 2.0 min (56 atoms, 81 k-points) on 16 vCPUs (AMD EPYC), summing to 13 min.", "r²SCAN+U single point (56 atoms, 12 k-points, light settings): 36 s on 4 vCPUs (AMD EPYC).", "r²SCAN+U search for the lowest filling of the orbitals, 2 runs (56 atoms, 4 k-points, spin-polarised, light settings): 54 s to 4.0 min each on 4 vCPUs (AMD EPYC).", "r²SCAN+U relaxation (56 atoms, 16 k-points, spin-polarised, 5 steps): 60 s on 16 vCPUs (AMD EPYC).", "r²SCAN+U single point with band energies, 2 runs (56 atoms, 81 k-points, spin-polarised): 1.7 min (bands at 12 k-points) and 2.4 min (bands at 33 k-points) on 16 vCPUs (AMD EPYC).", "Together these used 5.2 vCPU-hours."]}}